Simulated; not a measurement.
{"formula": "Sc3RhO6", "space_group": "R-3", "property": "spin–orbit splittings at the band edges", "method": {"name": "r²SCAN with spin–orbit coupling", "program": "dft", "known_error": "In our tests on 11 semiconductors with no atom heavier than tellurium, r²SCAN's split-off energies were typically 5% under the measured ones (in Carrier and Wei, arXiv:cond-mat/0403409), while its gaps are usually too narrow, and its spin splittings have had only one test against measurement (Sakano et al., arXiv:1205.3005)."}, "notes": ["The bands, and so the gap, were made self-consistent with spin–orbit coupling, with no atom moved.", "The crystal has an inversion, which with time reversal keeps every level twofold, so no band's spins are split.", "Coordinates of k are in the reciprocal axes of the conventional cell.", "The remaining notes are on the crystal's structure and ground state.", "In our tests on compounds of Rh, Ir, Pd, Pt or Au with oxygen or a halogen, the gap in r²SCAN was typically 30 to 50% narrower than HSE06's, which may itself be too wide."], "structure": {"cell": {"a": 8.832, "c": 10.318}, "sites": [["Sc", "18f", 0.0429, 0.2665, 0.2051], ["Rh", "3a", 0, 0, 0], ["Rh", "3b", 0, 0, 0.5], ["O", "18f", 0.0226, 0.2135, 0.4009], ["O", "18f", 0.0278, 0.1871, 0.8724]], "relaxed_in": "r²SCAN", "starting_structure": "a calculated one from the Alexandria database"}, "values": {"r²SCAN_gap_without_the_coupling_eV": 2.28, "r²SCAN_gap_with_the_coupling_eV": 2.27, "valence_top_at": "zone-boundary point k = (0.5, 0.5, 0)", "conduction_bottom_at": "zone-boundary point k = (0.5, 0.5, 0)", "valence_spin_splitting_meV": 0, "valence_spin_splitting_coefficient_α_eV_Å": 0, "conduction_spin_splitting_meV": 0, "conduction_spin_splitting_coefficient_α_eV_Å": 0}, "ground_state": {"method": "r²SCAN", "program": "dft", "energy_above_hull_meV_per_atom": 5, "magnetic_order": "none"}, "notes_on_the_results": {"notes": ["Without the coupling, neither edge is a threefold level that lies clear of the other bands, so no split-off energy is given."]}, "run_times": {"this_property": ["r²SCAN+SOC single point with band energies (20 atoms, 54 k-points, with a search for the band edges over many further k-points): 18 s on 16 vCPUs (AMD EPYC)."]}}